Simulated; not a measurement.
{"formula": "PtTiS4", "space_group": "P2/m", "property": "electric field gradients and quadrupole couplings", "method": {"name": "r²SCAN+rVV10", "program": "dft", "known_error": "In our tests on 74 crystals, 83 quadrupole couplings of various elements lay typically 10% from the measured ones, and within 25% four times in five, though small ones can be far off."}, "notes": ["The gradients are for atoms at rest. Vzz is the tensor's principal value of largest size. A coupling is the size of eQVzz/h, for the isotope's tabulated quadrupole moment Q (Stone, IAEA, INDC(NDS)-0833, 2021). A site's number counts its element's sites in the structure's order.", "Spin–orbit coupling is left out, which can move the gradients at and beside Pt. In our tests it moved some heavy elements' by next to nothing, and Bi's in Bi₂Se₃ by over half."], "caution": "The crystal's structure or ground state is in some doubt; see the notes after the results.", "values": {"sites": {"Pt": {"Vzz_1e21_V_per_m2": null}, "Ti": {"Vzz_1e21_V_per_m2": -1.18, "asymmetry": 0.64, "Vzz_axis": "at 61° to its shortest bond (to S)", "isotope": "49Ti", "quadrupole_coupling_size_MHz": 7.04, "highest_NQR_line_MHz": 1.44}, "S1": {"Vzz_1e21_V_per_m2": 13.0, "asymmetry": 0.13, "isotope": "33S", "quadrupole_coupling_size_MHz": 21.7, "highest_NQR_line_MHz": 10.9}, "S2": {"Vzz_1e21_V_per_m2": -14.6, "asymmetry": 0.29, "isotope": "33S", "quadrupole_coupling_size_MHz": 24.5, "highest_NQR_line_MHz": 12.4}}}, "structure": {"cell": {"a": 5.841, "b": 3.485, "c": 5.697, "beta": 91.35}, "sites": [["Pt", "1a", 0, 0, 0], ["Ti", "1e", 0.5, 0.5, 0], ["S", "2m", 0.3298, 0, 0.7525], ["S", "2n", 0.1619, 0.5, 0.2392]], "relaxed_in": "r²SCAN+rVV10", "starting_structure": "a calculated one from the Alexandria database"}, "ground_state": {"method": "r²SCAN+rVV10", "program": "dft", "energy_above_hull_meV_per_atom": 79, "magnetic_order": "none"}, "notes_on_the_results": {"notes": ["In 10²¹ V/m², Vzz comes out as +7.95 (asymmetry 0.01) at Pt. That isn't given as a value, since it's what is left of large parts that cancel, on which our codes have disagreed.", "The remaining notes are on the crystal's structure and ground state.", "At its size, the gap in r²SCAN+rVV10 is typically 20 to 40% too narrow, by our tests, and can be under half the real one."]}, "run_times": {"this_property": ["r²SCAN+rVV10 single point with electric field gradients (6 atoms, 320 k-points): 14 s on 4 vCPUs (AMD EPYC)."]}}